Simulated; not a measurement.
{"formula": "SrCo2(AsO4)2", "space_group": "P-1", "property": "phonon spectrum", "method": {"name": "harmonic phonons by finite displacements in r²SCAN+U", "program": "The DFT code for the forces and phonopy 4.13 for the interpolation, with our own scripts for the force constants and sums", "known_error": "In our tests of r²SCAN on magnetic insulators, mostly with a U, the highest optical frequency at Γ, without any longitudinal shift, was typically 1% from the measured one and at worst 35% (17 crystals), and the entropy, which lacks the spins' part, up to 22% too low (4)."}, "notes": ["The force constants are from frozen waves at 8 distinct wavevectors, on a superlattice that is at least 11 Å across.", "The LO–TO splitting is from Born charges and ε∞ found by perturbation theory with PBEsol+U, on the crystal as relaxed in PBEsol+U, with a U of 3.32 eV on Co, so the longitudinal modes and the highest frequency are less sure than the rest.", "The optical frequencies at Γ are without the shift of the longitudinal modes.", "The sums over the modes are given whether or not the crystal survives to each temperature, and leave out anharmonicity, thermal expansion and the spins' part.", "An instability between the calculated wavevectors could be missed, as could a weak one to a uniform strain.", "The Debye temperature is that of a Debye spectrum with the same mean frequency, and can lie far from the usual one, which rests on the sound waves.", "The dispersion's lines are in the reciprocal axes of the conventional cell, and run from Γ up to the wave that doubles the primitive cell. A point with * is interpolated, which is least sure for the lowest branches, and can make a real mode imaginary. At ζ = 0 the longitudinal modes have their shift for that direction.", "Wavevectors q are in the reciprocal axes of the conventional cell.", "The remaining notes are on the crystal's structure and ground state.", "In our tests on oxides, the gap in r²SCAN with a U missed measured ones by 0.5 eV on average, and was about as often too wide as too narrow.", "r²SCAN+U can choose the wrong magnetic order, or give one to a crystal that really has none."], "values": {"has_imaginary_modes": false, "highest_frequency_cm-1": 911, "optical_frequencies_at_gamma_cm-1": [70, 75, 95, 98, 101, 105, 112, 115, 116, 120, 125, 131, 139, 144, 148, 153, 154, 162, 167, 172, 179, 181, 188, 194, 196, 210, 212, 235, 239, 240, 245, 252, 258, 274, 276, 278, 286, 312, 325, 333, 334, 354, 362, 375, 387, 393, 394, 417, 425, 428, 429, 438, 447, 460, 474, 486, 493, 512, 521, 738, 750, 761, 768, 773, 780, 786, 803, 810, 813, 828, 838, 859, 862, 872, 899], "highest_longitudinal_frequency_at_gamma_cm-1": 911, "frequencies_at_zone_boundary_cm-1": {"q = (1/2, 1/2, 1/2)": [34, 65, 67, 84, 92, 92, 100, 107, 110, 114, 116, 117, 120, 121, 135, 140, 148, 151, 161, 163, 166, 168, 179, 185, 186, 193, 194, 202, 216, 217, 228, 240, 244, 247, 252, 258, 281, 286, 293, 297, 316, 324, 340, 342, 353, 375, 378, 384, 389, 393, 415, 418, 423, 429, 443, 452, 454, 466, 488, 503, 519, 535, 732, 755, 768, 770, 771, 782, 783, 809, 819, 826, 843, 848, 866, 870, 878, 897], "q = (1/2, 1/2, 0)": [34, 68, 76, 86, 86, 90, 99, 101, 103, 108, 112, 115, 129, 131, 135, 141, 148, 155, 157, 160, 167, 167, 173, 183, 186, 188, 190, 202, 218, 220, 233, 241, 246, 247, 255, 264, 284, 284, 290, 298, 315, 324, 341, 346, 351, 373, 378, 384, 387, 396, 406, 423, 426, 429, 434, 453, 456, 463, 488, 504, 518, 537, 731, 756, 767, 772, 774, 780, 783, 812, 819, 824, 834, 854, 860, 877, 880, 893], "q = (0, 0, 1/2)": [43, 54, 61, 64, 66, 87, 90, 94, 107, 113, 114, 120, 125, 127, 131, 134, 142, 148, 153, 157, 160, 167, 172, 187, 190, 192, 196, 198, 205, 218, 238, 239, 243, 245, 249, 257, 270, 277, 282, 286, 314, 323, 335, 336, 356, 362, 384, 386, 390, 396, 415, 427, 428, 432, 449, 449, 480, 480, 491, 494, 512, 522, 739, 753, 763, 770, 775, 786, 803, 805, 812, 814, 828, 838, 860, 862, 900, 901], "q = (0, 1/2, 1/2)": [46, 68, 73, 75, 76, 84, 87, 98, 101, 101, 111, 114, 123, 128, 129, 134, 136, 144, 154, 155, 163, 164, 175, 180, 186, 197, 203, 208, 212, 217, 235, 235, 245, 251, 254, 257, 270, 279, 284, 288, 305, 324, 338, 342, 354, 363, 384, 391, 401, 401, 414, 414, 433, 438, 448, 449, 469, 469, 486, 502, 514, 525, 734, 758, 767, 768, 782, 786, 796, 802, 810, 812, 829, 839, 872, 879, 881, 898], "q = (0, 1/2, 0)": [50, 54, 63, 64, 77, 77, 90, 94, 102, 108, 116, 120, 120, 130, 132, 136, 144, 147, 157, 159, 162, 170, 173, 178, 180, 192, 197, 206, 214, 225, 227, 231, 245, 253, 254, 255, 274, 277, 282, 288, 307, 323, 340, 341, 355, 363, 382, 390, 391, 403, 411, 412, 431, 440, 451, 455, 466, 474, 488, 501, 515, 525, 734, 756, 761, 772, 782, 786, 798, 804, 810, 812, 830, 837, 862, 868, 891, 909], "q = (1/2, 0, 1/2)": [52, 75, 77, 77, 93, 98, 106, 109, 112, 116, 122, 126, 134, 134, 138, 142, 144, 146, 147, 157, 165, 167, 170, 182, 185, 185, 200, 207, 217, 222, 226, 230, 241, 247, 248, 272, 278, 286, 298, 299, 304, 315, 331, 336, 353, 369, 385, 389, 394, 397, 404, 420, 431, 431, 435, 449, 459, 466, 492, 508, 531, 531, 741, 746, 763, 769, 775, 782, 788, 806, 825, 831, 842, 858, 859, 868, 880, 886], "q = (1/2, 0, 0)": [69, 70, 80, 84, 88, 92, 99, 101, 112, 116, 124, 124, 130, 130, 138, 142, 144, 150, 154, 159, 161, 168, 173, 174, 182, 194, 201, 205, 217, 220, 226, 232, 240, 251, 255, 272, 279, 285, 294, 300, 303, 317, 329, 334, 350, 368, 381, 382, 398, 405, 412, 417, 426, 429, 442, 445, 455, 467, 492, 510, 527, 536, 742, 746, 768, 769, 772, 779, 786, 807, 821, 837, 841, 856, 859, 863, 879, 892]}, "dispersion_cm-1": {"(ζ, 0, 0)": {"ζ = 0": [0, 0, 0, 70, 77, 95, 98, 101, 107, 114, 115, 116, 125, 128, 131, 140, 147, 148, 153, 162, 162, 167, 173, 179, 183, 188, 194, 210, 211, 216, 235, 239, 244, 245, 253, 260, 274, 276, 284, 286, 315, 325, 334, 338, 354, 362, 375, 387, 393, 395, 422, 425, 428, 429, 447, 450, 462, 474, 493, 509, 512, 534, 738, 751, 768, 768, 776, 783, 786, 803, 813, 823, 838, 853, 859, 863, 879, 899], "ζ = 1/4*": [44, 49, 76, 78, 86, 97, 98, 104, 109, 113, 115, 119, 126, 131, 134, 140, 142, 150, 152, 160, 163, 166, 168, 175, 186, 189, 200, 205, 217, 219, 227, 233, 243, 244, 256, 267, 277, 281, 288, 293, 312, 322, 332, 336, 351, 368, 377, 384, 390, 401, 416, 421, 427, 432, 446, 450, 455, 472, 493, 509, 518, 536, 740, 748, 768, 769, 774, 780, 786, 806, 818, 830, 837, 855, 859, 863, 879, 896], "ζ = 1/2": [69, 70, 80, 84, 88, 92, 99, 101, 112, 116, 124, 124, 130, 130, 138, 142, 144, 150, 154, 159, 161, 168, 173, 174, 182, 194, 201, 205, 217, 220, 226, 232, 240, 251, 255, 272, 279, 285, 294, 300, 303, 317, 329, 334, 350, 368, 381, 382, 398, 405, 412, 417, 426, 429, 442, 445, 455, 467, 492, 510, 527, 536, 742, 746, 768, 769, 772, 779, 786, 807, 821, 837, 841, 856, 859, 863, 879, 892]}, "(0, ζ, 0)": {"ζ = 0": [0, 0, 0, 70, 76, 95, 98, 101, 106, 115, 116, 117, 120, 125, 131, 142, 144, 147, 153, 154, 162, 167, 175, 179, 185, 188, 194, 198, 210, 218, 235, 239, 245, 245, 256, 259, 276, 276, 282, 286, 313, 325, 334, 336, 354, 366, 380, 387, 393, 396, 425, 427, 429, 438, 443, 447, 464, 474, 493, 497, 512, 526, 738, 755, 763, 768, 773, 786, 794, 803, 810, 813, 831, 838, 859, 866, 899, 908], "ζ = 1/4*": [33, 36, 48, 67, 81, 83, 96, 98, 105, 113, 116, 118, 120, 123, 132, 136, 140, 151, 155, 161, 162, 165, 172, 174, 187, 192, 197, 197, 211, 222, 235, 237, 244, 249, 253, 258, 275, 277, 280, 288, 309, 324, 337, 339, 354, 365, 381, 387, 392, 401, 417, 417, 431, 443, 447, 452, 461, 477, 489, 500, 513, 525, 736, 756, 762, 773, 775, 785, 797, 804, 810, 812, 830, 838, 861, 867, 895, 909], "ζ = 1/2": [50, 54, 63, 64, 77, 77, 90, 94, 102, 108, 116, 120, 120, 130, 132, 136, 144, 147, 157, 159, 162, 170, 173, 178, 180, 192, 197, 206, 214, 225, 227, 231, 245, 253, 254, 255, 274, 277, 282, 288, 307, 323, 340, 341, 355, 363, 382, 390, 391, 403, 411, 412, 431, 440, 451, 455, 466, 474, 488, 501, 515, 525, 734, 756, 761, 772, 782, 786, 798, 804, 810, 812, 830, 837, 862, 868, 891, 909]}, "(0, 0, ζ)": {"ζ = 0": [0, 0, 0, 70, 81, 95, 98, 101, 105, 113, 115, 116, 122, 125, 131, 139, 147, 153, 153, 156, 162, 169, 179, 180, 188, 190, 194, 200, 210, 212, 235, 239, 241, 245, 254, 260, 274, 276, 279, 286, 312, 325, 334, 334, 354, 362, 381, 387, 393, 395, 422, 425, 429, 430, 447, 448, 474, 484, 491, 493, 512, 522, 738, 753, 763, 768, 776, 786, 803, 803, 810, 813, 828, 838, 859, 862, 899, 900], "ζ = 1/4*": [27, 30, 48, 68, 75, 86, 92, 102, 103, 113, 116, 118, 122, 129, 132, 137, 148, 149, 156, 156, 162, 166, 171, 185, 188, 189, 196, 199, 207, 218, 236, 238, 241, 245, 252, 259, 272, 276, 281, 286, 313, 324, 334, 335, 355, 362, 382, 386, 391, 395, 418, 426, 428, 432, 448, 449, 476, 483, 491, 494, 512, 522, 738, 753, 763, 769, 776, 786, 803, 805, 811, 814, 828, 838, 860, 862, 900, 901], "ζ = 1/2": [43, 54, 61, 64, 66, 87, 90, 94, 107, 113, 114, 120, 125, 127, 131, 134, 142, 148, 153, 157, 160, 167, 172, 187, 190, 192, 196, 198, 205, 218, 238, 239, 243, 245, 249, 257, 270, 277, 282, 286, 314, 323, 335, 336, 356, 362, 384, 386, 390, 396, 415, 427, 428, 432, 449, 449, 480, 480, 491, 494, 512, 522, 739, 753, 763, 770, 775, 786, 803, 805, 812, 814, 828, 838, 860, 862, 900, 901]}}, "density_of_states": {"bin_width_cm-1": 50, "percent_of_modes": [1, 8, 14, 12, 9, 8, 5, 7, 7, 5, 4, 0, 0, 0, 1, 7, 6, 5, 0]}, "mean_frequency_cm-1": 370, "mean_frequency_by_element_cm-1": {"Sr": 125, "Co": 198, "As": 327, "O": 455}, "debye_temperature_of_the_mean_frequency_K": 710, "widest_gap_cm-1": 191, "branch_groups": [{"branches": 62, "range_cm-1": [0, 540], "kinetic_energy_percent": {"O": 55, "Co": 19, "As": 16}}, {"branches": 16, "range_cm-1": [731, 911], "kinetic_energy_percent": {"O": 86, "As": 14}}], "zero_point_energy_meV_per_atom": 68.8, "vibrational_free_energy_meV_per_atom": {"50 K": 69, "100 K": 67, "200 K": 56, "298 K": 38, "600 K": -52, "1000 K": -227}, "vibrational_entropy_J_per_K_mol_atoms": {"50 K": 1.7, "100 K": 5.8, "200 K": 14.2, "298 K": 21.0, "600 K": 35.7, "1000 K": 47.7}, "isochoric_heat_capacity_J_per_K_mol_atoms": {"50 K": 3.6, "100 K": 8.8, "200 K": 15.2, "298 K": 18.7, "600 K": 22.8, "1000 K": 24.1}, "isochoric_specific_heat_at_298_K_J_per_g_K": 0.504, "mean_on_site_force_constant_N_per_m": {"Sr": 96, "Co": 174, "As": 775, "O": 255}, "rms_displacement_along_one_axis_at_298_K_Å": {"Sr": 0.094, "Co": 0.092, "As": 0.078, "O": 0.103}, "rms_displacement_along_one_axis_at_0_K_Å": {"Sr": 0.043, "Co": 0.044, "As": 0.036, "O": 0.06}, "rms_displacement_by_axis_at_298_K_Å": {"Sr": {"a": 0.105, "b": 0.093, "c": 0.083}, "Co": {"a": 0.082, "b": 0.104, "c": 0.085}, "As": {"a": 0.07, "b": 0.084, "c": 0.078}, "O": {"a": 0.101, "b": 0.108, "c": 0.099}}}, "structure": {"cell": {"a": 5.676, "b": 7.008, "c": 9.482, "alpha": 106.72, "beta": 106.86, "gamma": 98.77}, "sites": [["Sr", "2i", 0.1946, 0.2433, 0.4495], ["Co", "2i", 0.0835, 0.8011, 0.9427], ["Co", "2i", 0.3322, 0.2411, 0.8515], ["As", "2i", 0.1585, 0.6815, 0.2605], ["As", "2i", 0.4566, 0.7766, 0.7972], ["O", "2i", 0.0397, 0.319, 0.9148], ["O", "2i", 0.0526, 0.8416, 0.3841], ["O", "2i", 0.1009, 0.4418, 0.2642], ["O", "2i", 0.2487, 0.9309, 0.8078], ["O", "2i", 0.2383, 0.0757, 0.1341], ["O", "2i", 0.3802, 0.6282, 0.6108], ["O", "2i", 0.4134, 0.657, 0.9252], ["O", "2i", 0.4721, 0.7703, 0.2956]], "relaxed_in": "r²SCAN+U (U = 2.3 eV on Co)", "starting_structure": "a calculated one from the Materials Project"}, "ground_state": {"method": "r²SCAN+U", "program": "dft", "energy_above_hull_meV_per_atom": 0, "magnetic_order": "antiferromagnetic"}, "notes_on_the_results": {"notes": ["The zone's boundary is listed only where a wave doubles the cell. The softest mode there has 39% of its kinetic energy on Co, 29% on O and 28% on As. O moves furthest.", "The forces are those of its calculated antiferromagnetic order at 0 K."]}, "run_times": {"this_property": ["r²SCAN+U single point, 352 runs (spin-polarised): from 69 s (52 atoms, 32 k-points) to 8.8 min (104 atoms, 16 k-points) on 16 vCPUs, summing to 21 h.", "PBEsol+U single point, 3 runs (52 atoms, spin-polarised): from 29 s (18 k-points) to 72 s (72 k-points) on 16 vCPUs (AMD EPYC), summing to 2.4 min.", "PBEsol+U search for the lowest filling of the orbitals (52 atoms, 6 k-points, spin-polarised, light settings): 3.1 min on 16 vCPUs (AMD EPYC).", "PBEsol+U relaxation (52 atoms, 18 k-points, spin-polarised, 7 steps): 51 s on 16 vCPUs (AMD EPYC).", "PBEsol+U single point with band energies, 2 runs (52 atoms, 72 k-points, spin-polarised): 71 s (bands at 22 k-points) and 2.0 min (bands at 77 k-points) on 16 vCPUs (AMD EPYC).", "PBEsol+U DFPT permittivity and Born charges with their ground state (52 atoms, 24 k-points, 64-point k-mesh for the field's response in a reduced basis, spin-polarised): 27 min on 32 vCPUs (AMD EPYC).", "phonopy, phonon spectrum and thermal properties from given force constants (26 atoms): 14 s on 4 vCPUs (AMD EPYC).", "phonopy, phonon density of states from given force constants (26 atoms): 6 s on 4 vCPUs (AMD EPYC).", "phonopy, phonon dispersion from given force constants (26 atoms): 2 s on 4 vCPUs (AMD EPYC).", "Together these used 356 vCPU-hours."]}}